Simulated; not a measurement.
{"formula": "Li2B4O7", "space_group": "I4_1cd", "property": "relaxed structure and ground state", "method": {"name": "optB88-vdW", "program": "VASP 6.6.1", "in_general": "The crystal is relaxed with density functional theory in VASP, a plane-wave PAW code, using optB88-vdW, a nonlocal van der Waals functional, with spin. DFT starts from a learned potential's guess (PET-MAD or PET-OMat) where that lies near the starting structure, and from the starting structure too where the guess goes far. A few collinear magnetic orders are tried wherever a moment survives, and the relaxation keeps the starting symmetry unless such an order lowers it. All this is at 0 K, for perfectly ordered crystals, without zero-point energy, spin–orbit coupling or a Hubbard U. VASP gives the energies, forces and stresses, and our own optimiser moves the atoms and the cell, with the stress corrected for the finite cutoff."}, "values": {"volume_Å3_per_atom": 8.95, "density_g_per_cm3": 2.41, "formation_energy_eV_per_atom": -2.614, "band_gap_eV": 6.06, "least_direct_gap_eV": 6.13, "magnetic_order": "none"}, "structure": {"cell": {"a": 9.475, "c": 10.366}, "sites": [["Li", "16b", 0.1521, 0.1673, 0], ["B", "16b", 0.0545, 0.1123, 0.736], ["B", "16b", 0.088, 0.3319, 0.6053], ["O", "8a", 0, 0, 0.1544], ["O", "16b", 0.0558, 0.3424, 0.0851], ["O", "16b", 0.0661, 0.1791, 0.3106], ["O", "16b", 0.14, 0.2182, 0.67]], "relaxed_in": "optB88-vdW", "starting_structure": "a measured one from the Crystallography Open Database", "before_relaxation": {"space_group": "I4_1cd", "cell": {"a": 9.479, "c": 10.29}, "sites": [["Li", "16b", 0.1497, 0.1651, 0], ["B", "16b", 0.0537, 0.1125, 0.7316], ["B", "16b", 0.0861, 0.3319, 0.5999], ["O", "8a", 0, 0, 0.1492], ["O", "16b", 0.0568, 0.3438, 0.0803], ["O", "16b", 0.0671, 0.1776, 0.3054], ["O", "16b", 0.1372, 0.2183, 0.6645]]}}, "measured": ["Measured at an unlisted temperature: a = 9.479 Å and c = 10.290 Å (Muradyan et al., Kristallografiya 34, 1400, 1989; COD 1511473). The relaxed volume is 0.7% larger. In the measured cell, the relaxed fractional coordinates put every atom within 0.06 Å of its measured place."], "notes_on_the_results": {"notes": ["Relaxed Li₂B₄O₇: space group I4_1cd, 52 atoms in the primitive cell, 8.95 Å³ per atom, 2.41 g/cm³", "Neighbours: Li has 5 O (4 at 1.97 to 2.10 and 1 at 2.67 Å) [2 more O at 2.85 to 2.86 Å]. B1 has 4 O (1 at 1.45, 1 at 1.46 and 2 at 1.52 Å). B2 has 3 O (1 at 1.36 and 2 at 1.38 Å). O1 has 2 B at 1.45 Å (109° apart) and 2 Li at 2.67 Å. O2 has 2 B at 1.38 and 1.52 Å (120° apart) and 2 Li at 2.01 and 2.09 Å. O3 and O4 have 2 B at 1.36 to 1.52 Å (116 to 125° apart) and 1 Li at 1.97 to 2.10 Å. The shortest Li–B distance is 2.67 Å and Li–Li 3.11 Å.", "Formation energy: −2.614 eV per atom, from bcc Li (space group Im-3m), α-rhombohedral B (space group R-3m) and O₂ molecules.", "Magnetism: no moments survive from a start with parallel spins.", "Band gap (optB88-vdW): 6.06 eV, indirect, from the zone-boundary point k = (0, 0, 1) to Γ. The least direct gap is 6.13 eV, at Γ. Here k is in the reciprocal axes of the conventional cell."]}, "run_times": {"this_calculation": ["The learned potential PET-MAD, first guess at the structure, which DFT may not use (52 atoms): 11 s on 4 vCPUs (Intel Xeon).", "VASP, optB88-vdW single point, 2 runs (52 atoms): 61 s (16 k-points, spin-polarised, light settings) and 3.4 min (75 k-points) on 32 vCPUs (AMD EPYC).", "The learned potential PET-OMat, finite-difference Hessian to precondition DFT's relaxation (52 atoms): 21 s on 4 vCPUs (AMD EPYC).", "VASP, optB88-vdW relaxation (52 atoms, 16 k-points, 3 steps): 3.9 min on 32 vCPUs (AMD EPYC).", "VASP, optB88-vdW single point with band energies (52 atoms, 3×3×3 k-mesh, bands at 49 k-points): 6.4 min on 32 vCPUs (AMD EPYC).", "Together these used 7.9 vCPU-hours."]}}